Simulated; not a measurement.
{"formula": "CrCo3", "space_group": "Pmmn", "property": "electric field gradients and quadrupole couplings", "method": {"name": "r²SCAN", "program": "dft", "known_error": "In our tests on 74 crystals, none a known magnet or with a U, 83 quadrupole couplings lay typically 10% from the measured ones, but small ones can be far off, and in four salts with nearly degenerate d orbitals Fe's Mössbauer splittings were mostly 1.6 to 3 times too large."}, "notes": ["The gradients are for atoms at rest. Vzz is the tensor's principal value of largest size. A coupling is the size of eQVzz/h, for the isotope's tabulated quadrupole moment Q (Stone, IAEA, INDC(NDS)-0833, 2021). A site's number counts its element's sites in the structure's order.", "The gradients are those of the magnetic state, whose order, uneven filling of the orbitals or slight distortion can give a site a gradient or an asymmetry that the structure's symmetry forbids. Where it makes a site's atoms differ, the largest is given. An NQR line leaves out the hyperfine field of that order, which would split it.", "The remaining notes are on the crystal's structure and ground state.", "r²SCAN puts the magnetic metals Cr, Fe and Co too low in energy beside many of their compounds, so one that has been made can seem unstable, most of all where that element is among its competing phases.", "r²SCAN can give a metal moments that are too large, or that the real one lacks, and can choose the wrong order."], "caution": "Some of these results are doubtful; see the notes after them.", "structure": {"origin_choice": 2, "cell": {"a": 4.038, "b": 5.003, "c": 4.392}, "sites": [["Cr", "2a", 0.25, 0.25, 0.1604], ["Co", "2b", 0.25, 0.75, 0.1795], ["Co", "4e", 0.25, 0.0015, 0.6609]], "relaxed_in": "r²SCAN", "starting_structure": "a calculated one from the Alexandria database"}, "values": {"sites": {"Cr": {"Vzz_1e21_V_per_m2": 1.03, "asymmetry": 0.46, "isotope": "53Cr", "quadrupole_coupling_size_MHz": 3.74, "highest_NQR_line_MHz": 1.93}, "Co1": {"Vzz_1e21_V_per_m2": 1.5, "asymmetry": 0.38, "Vzz_axis": "along b (towards a neighbouring Cr)", "isotope": "59Co", "quadrupole_coupling_size_MHz": 15.2, "highest_NQR_line_MHz": 3.22}, "Co2": {"Vzz_1e21_V_per_m2": 1.01, "asymmetry": 0.47, "Vzz_axis": "at 68° to its shortest bond (to Co)", "isotope": "59Co", "quadrupole_coupling_size_MHz": 10.2, "highest_NQR_line_MHz": 2.15}}}, "ground_state": {"method": "r²SCAN", "program": "dft", "energy_above_hull_meV_per_atom": 157, "magnetic_order": "ferrimagnetic"}, "notes_on_the_results": {"notes": ["By Löwdin's projections, Co1's d orbitals hold 7.80 electrons, and dxy + dx²−y² − (dxz + dyz)/2 − dz² is −0.03, with z along the axis of Vzz; Co2's d orbitals hold 7.79 electrons, and dxy + dx²−y² − (dxz + dyz)/2 − dz² is +0.01, with z along the axis of Vzz. These counts move charge from anions to cations, so they compare only between sites with like neighbours, and to about 0.03 electron. A positive imbalance makes Vzz more positive, but uneven p orbitals, which aren't counted, often outweigh it.", "At Cr, a coarser mesh of k-points may change the gradient by up to a quarter, or by 0.04 × 10²¹ V/m² where it is small.", "The remaining notes are on the crystal's structure and ground state.", "Another structure of this formula, one from the Materials Project in space group P6_3/mmc, lies 17 meV per atom below the crystal."]}, "run_times": {"this_property": ["r²SCAN single point with electric field gradients, 2 runs (8 atoms, spin-polarised): 60 s (1,980 k-points) and 1.8 min (4,368 k-points) on 16 vCPUs (AMD EPYC).", "r²SCAN single point (8 atoms, 1,008 k-points, spin-polarised): 41 s on 16 vCPUs (AMD EPYC).", "Together these used 56 vCPU-minutes."]}}